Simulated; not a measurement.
{"formula": "CsRb2MnBr5", "space_group": "I4/mcm", "property": "magnetic ground state among collinear orders", "method": {"name": "r²SCAN+U+rVV10 (U = 1.7 eV on Mn)", "program": "dft", "known_error": "On oxides and halides with a U in our tests, it told rightly whether a magnet has a net moment or is an antiferromagnet in 158 of 184, missed measured ordered moments by 0.3 μB on average, and gave an order to 10 of 11 that really have none. Its competing phases and elements may have used any of our builds. Put on one zero, their energies agreed within 0.13 meV per atom in nine of ten, but about one magnetic run in fifty ended in another state."}, "notes": ["The moments are spins alone, and a site's is that within a sphere whose radius is about 0.4 of its atom's shortest bond.", "In our tests on five chlorides and bromides, the gap in r²SCAN with a U was up to 1.5 eV too narrow."], "caution": "Some of these results are doubtful; see the notes after them.", "values": {"magnetic_order": "antiferromagnetic", "kind_of_order_is_decided_in_this_method": false, "net_moment_μB_per_formula_unit": 0.0, "site_moments_μB": {"Mn": [4.4, -4.4]}, "list_of_orders": [{"order": "the ground state's order (spins opposed in all of the Mn–Mn pairs at 6.48 Å and all at 7.61 Å)", "energy_meV_per_magnetic_atom": -0.4}, {"order": "spins opposed in half of the Mn–Mn pairs at 6.48 Å and all at 7.61 Å", "energy_meV_per_magnetic_atom": -0.3}, {"order": "spins opposed in none of the Mn–Mn pairs at 6.48 Å and all at 7.61 Å", "energy_meV_per_magnetic_atom": -0.3}, {"order": "spins opposed in half of the Mn–Mn pairs at 6.48 Å and half at 7.61 Å", "energy_meV_per_magnetic_atom": -0.2}, {"order": "parallel spins", "energy_meV_per_magnetic_atom": 0}]}, "structure": {"cell": {"a": 9.164, "c": 15.219}, "sites": [["Cs", "4a", 0, 0, 0.25], ["Rb", "8h", 0.1564, 0.6564, 0], ["Mn", "4b", 0, 0.5, 0.25], ["Br", "4c", 0, 0, 0], ["Br", "16l", 0.1504, 0.6504, 0.3523]], "relaxed_in": "r²SCAN+U+rVV10 (U = 1.7 eV on Mn)", "starting_structure": "a calculated one from the Alexandria database"}, "ground_state": {"method": "r²SCAN+U+rVV10", "program": "dft", "energy_above_hull_meV_per_atom": 7}, "notes_on_the_results": {"notes": ["By their coarse meshes of k-points, the list's energies can be several meV off.", "The lowest orders that were compared lie within 1 meV per magnetic atom of each other, so in this method the crystal would order only below about 10 K, if at all, unless other pairs of spins couple more strongly.", "The magnetic order is undecided, since the lowest states are too close to rank with confidence. One of them has a net moment of 5.0 μB per formula unit, and the values are for another. Spins are opposed in all of the Mn–Mn pairs at 6.48 Å and in all at 7.61 Å. The spins form alternating (101) layers, 3.9 Å apart. With its spins parallel, the net moment is 5.00 μB per formula unit, which counts the spin outside the spheres too.", "This is the lowest state found from seven collinear starts. The list's distances and energies, per Mn, are from rougher runs with fewer k-points, on the structure relaxed from parallel spins. With the full k-points, and relaxed only where that promised a gain, this state lies 0.4 meV per Mn below parallel spins. Relaxing this order promised next to no gain, so its structure is the one to which the parallel start relaxed. The gap depends on the order: in r²SCAN+U+rVV10 and on the same k-points, another state, with a net moment of 5.0 μB per formula unit, has a gap that is 0.14 eV narrower. The list leaves out further states, from −0.1 up."]}}